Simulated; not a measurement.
{"formula": "In2MoO6", "space_group": "P4_2/mnm", "property": "point defect", "of": {"defect": "O vacancy", "site": ["O", "4f", 0.2827, 0.2827, 0]}, "method": {"name": "r²SCAN supercell at one k-point, searched from several starting structures in PBEsol, corrected for its size, and set against HSE06's band edges", "program": "VASP 6.6.1, with our DFT code for the band edges and the permittivity, and pydefect 0.10.1 for the correction", "known_error": "Seven anion vacancies' levels were 0.6 eV from measured ones on average; formation energies were 0.5 eV off for Schottky and Frenkel pairs, nearly all in halides, and a like calculation of neutral oxygen vacancies was 0.8 eV off."}, "notes": ["Charges from +2 to −2 were calculated, in a supercell of 72 atoms whose images lie 9.6 Å apart. There, at one mean-value k-point, away from Γ, VASP relaxed twelve defect structures with PBEsol, and then, with r²SCAN, the best at each charge that the defect held. A relaxation stops, often at its first step in the second functional, once it is predicted to gain under 4 meV more in the first or 8 meV in the second, and that gain is counted. One that runs out of steps may have up to 50 meV left. The size correction (after Kumagai and Oba) uses a static permittivity of 38 to 40 by axis. Of two sites it is on the one that is lowest at a charge of +2, by 0.36 eV in PBEsol. Its other charges were started only there, and on another site its levels may differ.", "The remaining notes are on the crystal's structure and ground state.", "The gap in r²SCAN is typically 20 to 30% too narrow, by our tests."], "caution": "Some of these results are doubtful; see the notes after them.", "values": {"host_band_gap_eV": 2.32, "stable_charges": [2, 1, 0], "further_charges_may_be_stable": true, "transition_levels": [{"charges": "+2/+1", "above_valence_band_eV": 2.0, "below_conduction_band_eV": 0.31, "kind": "electron localised at the defect"}, {"charges": "+1/0", "above_valence_band_eV": null, "below_conduction_band_eV": null}], "formation_energy_with_fermi_level_at_valence_band_top_eV": {"+2": -3.73, "+1": -1.73, "0": null}, "formation_energy_with_fermi_level_in_mid_gap_eV": -1.42, "growth_for_these_energies": {"favours_the_defect": "most", "chemical_potentials_from_elements_at_0_K_eV": {"O": -2.17}, "in_equilibrium_with": ["the phases into which the crystal would decompose, in its place", "solid In₂O₃ from the Materials Project", "solid In₂Mo₃O₁₂ from the Materials Project", "solid MoO₂ from the Materials Project"]}, "opposite_growth": {"chemical_potentials_from_elements_at_0_K_eV": {"O": -1.1}, "in_equilibrium_with": ["the phases into which the crystal would decompose, in its place", "O₂ gas at 1000 K and 1 bar"], "adds_to_formation_energy_eV": 1.07}, "unpaired_electrons": {"+2": 0, "+1": 1}, "capture_of_a_carrier": {"charge_before": 1, "captures": "hole", "zero_phonon_line_eV": 2.0, "relaxation_energy_eV": 0.66, "mean_phonon_energy_meV": 79, "huang_rhys_factor": 8.3, "classical_barrier_to_nonradiative_capture_eV": 0.69, "emission_peak_if_radiative_eV": 1.35, "emission_width_at_300_K_eV": 0.56}}, "structure": {"cell": {"a": 4.815, "c": 9.549}, "sites": [["In", "4e", 0, 0, 0.3354], ["Mo", "2a", 0, 0, 0], ["O", "4f", 0.2827, 0.2827, 0], ["O", "8j", 0.3118, 0.3118, 0.3505]], "relaxed_in": "r²SCAN", "starting_structure": "a calculated one from the Alexandria database"}, "ground_state": {"method": "r²SCAN", "program": "our DFT code", "energy_above_hull_meV_per_atom": 79, "magnetic_order": "none"}, "notes_on_the_results": {"notes": ["Aligned by the mean electrostatic potential, HSE06's valence-band top lies 0.74 eV below r²SCAN's, and its conduction-band bottom 0.24 eV above r²SCAN's, whose gap is 1.33 eV with the supercell's settings. Unless it is said below, a deep level stays put while those edges move, so its depth changes by that edge's shift.", "At the level (+2/+1) the electron is localised on a single Mo (one with 5 O neighbours). Its energy is taken from the orbital that it fills, in the distorted cell with that orbital empty, since r²SCAN would spread it out, and moves with the conduction-band bottom from r²SCAN to HSE06. The level (+1/0) isn't given: a further electron may well be held like the one before it, but this method can't show how deeply. It isn't known whether the defect can turn negative.", "At a charge of +2, its nearest Mo (at first 1.93 Å away) moves about 0.3 Å outwards, and its 2 nearest In (at first 2.16 Å away) move about 0.2 Å outwards. At a charge of +1 the defect has the localised electron. 67% of its orbital is on one Mo. The Mo's 5 bonds to O, of 1.76 to 1.88 Å, lengthen by between 0.00 and 0.06 Å.", "These energies put the crystal 79 meV per atom above its competing phases of other formulas, so it is taken as level with them, which narrows the chemical potentials' range or fixes them.", "At a charge of +1 the defect can capture a hole from the valence-band top, which frees 2.00 eV. The atoms then move, by 1.3 amu^½ Å in mass-weighted distance, and give 0.66 eV to phonons, so the emission peaks at 1.35 eV. Of that relaxation, 0.29 eV is the correction for the cell's size, mostly for the ions' polarisation beyond it. The motion and its forces are only those within the cell. By the forces that set off that motion, the phonons' mean energy is 79 meV, and so the Huang–Rhys factor is 8.3. That makes the band 0.54 eV wide at half its height in the cold, and 0.56 eV at 300 K. The two states' parabolas cross 0.69 eV up, which is the classical barrier to capture without light. Any error in HSE06's gap passes into these energies. Stiff modes rule the phonons' mean energy, so the Huang–Rhys factor is a lower bound. The hole is taken from its band's edge, though by this method it first traps itself in this crystal, by 0.56 eV, which would lower the zero-phonon line by as much. In our tests in GaN, this method's emission peaks were 0.15 to 0.9 eV too low.", "These numbers aren't settled, and are only for information. With the Fermi level at the valence-band top, the formation energy came out at 0.58 eV or less at a charge of 0. A bound isn't a run's energy, but that of the next charge with a weakly bound carrier added.", "O₂ is taken as no richer than at 1000 K and 1 bar, and all else is at 0 K. With the Fermi level less than 1.87 eV above the valence-band top its energy is below zero, so it would form until it had pushed the Fermi level back. No growth is in equilibrium with so unstable a crystal. Its own atoms' chemical potentials are on average 0.08 eV higher than those that are used, and one element's may be many times that, which would shift the formation energies, but not the levels."]}, "run_times": {"this_property": ["Our DFT code, r²SCAN single point (18 atoms, 75 k-points): 8 s on 4 vCPUs (Intel Xeon 6975P-C).", "Our DFT code, HSE06 single point (18 atoms, 64 k-points): 39 s on 16 vCPUs (AMD EPYC).", "Our DFT code, r²SCAN single point with band energies (18 atoms, 108 k-points, bands at 4 k-points): 12 s on 4 vCPUs (AMD EPYC).", "Our DFT code, r²SCAN DFPT Γ-point phonons, permittivity and Born charges with their ground state (18 atoms, 100 k-points, further k-points of its own for the field's response): 76 s on 16 vCPUs (AMD EPYC).", "pydefect, finite-size charge corrections, 15 runs: 2 to 6 s each on 4 vCPUs, summing to 44 s.", "Its runs, timed or not, include those on the perfect crystal, and any on an element, but not those behind its hull of competing phases."]}}